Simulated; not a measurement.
{"formula": "NbPd9Al2", "space_group": "P4/mmm", "property": "orbital make-up of the electronic states", "method": {"name": "r²SCAN, with Löwdin's projections of the states", "program": "our DFT code", "known_error": "In our tests on 61 crystals, our DFT code and VASP agreed within 0.05 eV on a centre and 1 point on a share nine times in ten, but another choice of orbitals often changes a share by 10 to 60% of itself, and typically moves a centre by 0.1 eV, or by 0.3 for an early metal's d and 0.7 for a metal's p."}, "notes": ["Our DFT code projects the states on free atoms' orbitals, made orthogonal by Löwdin's method, and our own script averages over energy, so counts and shares are approximate.", "A shell's centre is the mean energy of the middle 80% of its filled states, over all its element's atoms, and its marks are the means around their 10% and 90% points. Its count includes its share of the bonds, so a formally empty shell has one too.", "Energies are from the Fermi level, and states are counted down to −12 eV, or −17 for Nb 4d and Al 3p. A shell may have gaps between its marks, so its centre is a mean and needn't be a level. Weight in a distant band can pull a mark far out, and the centre too.", "Densities of states are of both spins, and are converged to about 5%, except beside narrow peaks and in dips. Those at the Fermi level are averaged over about 0.1 eV, so beside a steep edge they take in its tail.", "The rest of the states lies in shells that aren't named, such as most elements' outer s, or in no orbital, as between the atoms. Most metals' empty p shells aren't projected on, so their neighbours' counts and shares take in part of that weight."], "structure": {"cell": {"a": 3.901, "c": 11.648}, "sites": [["Nb", "1a", 0, 0, 0], ["Pd", "1c", 0.5, 0.5, 0], ["Pd", "2e", 0, 0.5, 0.5], ["Pd", "2h", 0.5, 0.5, 0.3335], ["Pd", "4i", 0, 0.5, 0.1668], ["Al", "2g", 0, 0, 0.3417]], "relaxed_in": "r²SCAN", "starting_structure": "a calculated one, made by putting other elements into a structure from the Materials Project or the Crystallography Open Database and relaxing it with the learned potential PET-OMat"}, "values": {"filled_shells": {"Nb 4d": {"electrons_per_atom": 3.9, "centre_eV": -3.24, "lower_mark_eV": -5.4, "upper_mark_eV": -0.6}, "Pd 4d": {"electrons_per_atom": 9.3, "centre_eV": -3.02, "lower_mark_eV": -5.0, "upper_mark_eV": -1.0}, "Al 3p": {"electrons_per_atom": 1.9, "centre_eV": -3.87, "lower_mark_eV": -5.9, "upper_mark_eV": -1.2}}, "states_at_the_fermi_level_per_eV_per_atom": 0.35, "mean_states_per_eV_per_atom_in_ranges_from_the_fermi_level": {"−1.5 to 0 eV": 0.99, "−0.3 to 0 eV": 0.65, "0 to 0.3 eV": 0.18, "0 to 1.5 eV": 0.46}, "shares_at_the_fermi_level_percent": {"Pd 4d": 67, "Nb 4d": 10, "Al 3p": 5, "the rest": 18}, "states_at_the_fermi_level_per_eV_per_atom_of_its_element": {"Nb 4d": 0.43, "Pd 4d": 0.31, "Al 3p": 0.11}}, "ground_state": {"method": "r²SCAN", "program": "our DFT code", "energy_above_hull_meV_per_atom": 6, "magnetic_order": "none"}, "notes_on_the_results": {"notes": ["Within 1.5 eV of the Fermi level the density of states, per eV and atom and averaged over about 0.1 eV, is highest (1.36) at the lower end of that range. Within 1.5 eV of the Fermi level it is lowest (0.10) at +0.30 eV."]}, "run_times": {"this_property": ["Our DFT code, r²SCAN single point with density of states (12 atoms, 243 k-points, 1,734-point k-mesh for the density of states): 20 s on 16 vCPUs (AMD EPYC)."]}}